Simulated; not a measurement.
{"formula": "TaRh6Pt5", "space_group": "Cmmm", "property": "relaxed structure and formation energy", "method": {"name": "r²SCAN", "program": "dft", "known_error": "On alloys and other crystals with few anions or none in our tests, it missed measured formation enthalpies by 0.05 eV per atom and volumes by 1.5% on average. Its competing phases and elements may have used any of our builds. Put on one zero, their energies agreed within 0.13 meV per atom in nine of ten, but about one magnetic run in fifty ended in another state."}, "notes": ["A learned potential took the relaxation's first steps, and DFT finished it. No distortion of lower symmetry was looked for, except any that an order of spins or orbitals brings, so the crystal may be unstable against one.", "The values with spin–orbit coupling rest on a further run, with no atom moved. All the others leave it out.", "The hull is built from a list of measured and predicted phases of these elements, in the same method. Most of those were relaxed by a learned potential and then loosely by DFT, which in a few left the potential's cell as it was.", "In our tests the cohesive energies of 22 transition metals missed by 0.4 eV per atom on average, and a compound carries its elements' errors in proportion.", "The states at the Fermi level are averaged over about 0.1 eV.", "A label such as Rh1 counts that element's sites, in the structure's order.", "The formation energy is relative to bcc Ta, fcc Rh and fcc Pt.", "Our list of phases has no other structure of this formula, so none was compared."], "values": {"formation_energy_eV_per_atom": -0.283, "energy_above_hull_meV_per_atom": 26, "cohesive_energy_eV_per_atom": 6.03, "band_gap_eV": 0.0, "states_at_fermi_level_per_eV_per_atom": 1.07, "unenhanced_sommerfeld_coefficient_mJ_per_K2_per_mol_of_atoms": 2.53, "density_g_per_cm3": 16.79, "volume_Å3_per_atom": 14.62, "magnetic_order": "none", "formation_energy_with_spin_orbit_eV_per_atom": -0.286, "band_gap_with_spin_orbit_eV": 0.0, "states_at_fermi_level_with_spin_orbit_per_eV_per_atom": 1.06, "dimensions_of_bonding": 3, "is_polar": false, "nearest_neighbours_Å": {"Rh–Pt": 2.67, "Ta–Rh": 2.71, "Pt–Pt": 2.72}, "neighbours": {"Ta": "8 Rh at 2.71 Å and 4 Pt at 2.71 Å [cuboctahedron]", "Rh1": "6 Pt (2 at 2.67, 2 at 2.75 and 2 at 2.78 Å), 2 Ta at 2.71 Å and 4 Rh at 2.74 Å [cuboctahedron]", "Rh2": "1 Ta at 2.71 Å, 7 Pt at 2.72 to 2.79 Å and 4 Rh (2 at 2.74 and 2 at 2.76 Å) [cuboctahedron]", "Pt1": "4 Pt at 2.72 Å and 8 Rh (4 at 2.76 and 4 at 2.78 Å) [cuboctahedron]", "Pt2": "8 Rh (2 at 2.67, 4 at 2.72 and 2 at 2.76 Å), 2 Ta at 2.71 Å and 2 Pt at 2.82 Å [cuboctahedron]", "Pt3": "4 Pt (2 at 2.72 and 2 at 2.80 Å) and 8 Rh (2 at 2.75, 4 at 2.77 and 2 at 2.79 Å) [cuboctahedron]"}, "shortest_distances_of_other_pairs_Å": {"Ta–Ta": 3.89}, "lowest_mixture_of_other_formulas": [{"formula": "TaRh2Pt6", "space_group": "P4_2/mnm", "share_of_atoms": 0.6, "formation_energy_eV_per_atom": -0.434, "structure_is_from": "Alexandria"}, {"formula": "Rh", "share_of_atoms": 0.333}, {"formula": "TaRh2Pt", "space_group": "P4/mmm", "share_of_atoms": 0.067, "formation_energy_eV_per_atom": -0.722, "structure_is_from": "OQMD"}], "energy_above_that_mixture_meV_per_atom": 26}, "structure": {"cell": {"a": 3.892, "b": 11.652, "c": 7.737}, "sites": [["Ta", "2a", 0, 0, 0], ["Rh", "4l", 0, 0.5, 0.2443], ["Rh", "8n", 0, 0.1661, 0.2459], ["Pt", "2d", 0, 0, 0.5], ["Pt", "4i", 0, 0.3378, 0], ["Pt", "4j", 0, 0.3364, 0.5]], "relaxed_in": "r²SCAN", "before_relaxation": {"source": "a calculated one from the Alexandria database", "space_group": "Cmmm", "cell": {"a": 3.924, "b": 11.763, "c": 7.806}, "sites": [["Ta", "2a", 0, 0, 0], ["Rh", "4l", 0, 0.5, 0.2452], ["Rh", "8n", 0, 0.1662, 0.246], ["Pt", "2d", 0, 0, 0.5], ["Pt", "4i", 0, 0.3378, 0], ["Pt", "4j", 0, 0.3362, 0.5]]}}, "notes_on_the_results": {"notes": ["No lower state came from starting with parallel or opposed spins."]}, "run_times": {"relaxation_and_ground_state": ["The learned potential PET-MAD, first guess at the structure, which DFT may not use (12 atoms): 12 s on 4 vCPUs (AMD EPYC).", "r²SCAN single point, 18 runs (12 atoms): from 16 s (225 k-points, light settings) to 67 s (225 k-points, spin-polarised, light settings) on 4 vCPUs (Intel Xeon), summing to 11 min.", "r²SCAN single point, 4 runs: from 12 s (12 atoms, 540 k-points) to 31 s (24 atoms, 135 k-points, spin-polarised, light settings) on 16 vCPUs (Intel Xeon), summing to 85 s.", "r²SCAN relaxation, 2 runs (12 atoms): 15 s (240 k-points, 5 steps) and 16 s (540 k-points, 3 steps) on 16 vCPUs (Intel Xeon).", "r²SCAN single point with band energies (12 atoms, 240 k-points, bands at 204 k-points): 17 s on 16 vCPUs (Intel Xeon).", "r²SCAN single point with density of states (12 atoms, 108 k-points, 864-point k-mesh for the density of states): 11 s on 16 vCPUs (Intel Xeon).", "r²SCAN+SOC single point with density of states (12 atoms, 108 k-points, 864-point k-mesh for the density of states): 47 s on 16 vCPUs (Intel Xeon).", "Together these used 97 vCPU-minutes."]}}